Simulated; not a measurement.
{"material": "amorphous Si₉₄N₆ at 2.399 g/cm³", "nominal_atomic_percent": {"N": 6.0, "Si": 94.0}, "how_its_cells_were_made": "Learned potentials (NEPs) cooled 6 melts of about 100 atoms (starting temperature 2000 to 2200 K) at 3.7 to 14 K/ps, at the stated density. Of several coolings of each, the amorphous one of lowest energy was annealed by the learned potential PET-MAD. The amorphous ones were 6 from NEP89. VASP, in r²SCAN+rVV10 without spin, then relaxed each glass's atoms at 0 K. Springs hindered gas molecules from forming while it was hot. The density is an input. So fast a quench leaves far more dangling bonds than a real film has, and the composition may really crystallise or unmix.", "cell": "Number 2 of 6. One cell's values scatter about the glass's.", "atoms_in_the_cell": {"N": 6, "Si": 94}, "structure": {"method": "A learned potential's quench, last relaxed in r²SCAN+rVV10 by our DFT code.", "cubic_cell_side_angstrom": 12.354, "positions_angstrom": {"N": [[4.99, 11.65, 10.01], [5.5, 1.46, 11.84], [6.11, 11.18, 0.13], [7.62, 0.09, 10.58], [0.36, 1.1, 0.75], [1.59, 10.54, 5.79]], "Si": [[3.58, 12.31, 9.17], [7.69, 3.5, 10.68], [4.87, 4.08, 7.36], [11.47, 8.81, 1.68], [11.97, 7.89, 4.81], [9.08, 10.17, 6.65], [0.32, 4.04, 11.44], [0.16, 1.12, 6.57], [2.75, 8.37, 9.35], [4.01, 1.38, 2.75], [2.65, 9.0, 12.16], [8.22, 1.92, 7.68], [10.85, 4.95, 6.41], [11.88, 7.56, 10.59], [12.24, 5.95, 3.23], [1.94, 10.6, 9.1], [5.56, 7.53, 6.55], [1.31, 3.19, 9.41], [5.75, 1.84, 1.19], [2.79, 1.72, 10.47], [7.05, 0.45, 4.33], [0.78, 11.31, 7.15], [11.13, 10.43, 8.05], [4.33, 9.45, 3.94], [4.85, 7.21, 4.33], [0.63, 10.04, 4.41], [8.12, 3.37, 4.86], [4.59, 4.7, 11.8], [2.49, 3.97, 7.47], [4.67, 0.61, 7.14], [8.21, 4.03, 0.53], [1.76, 0.47, 12.23], [8.54, 1.44, 9.98], [7.87, 9.69, 2.39], [12.28, 6.75, 6.79], [1.23, 8.47, 2.82], [7.77, 9.18, 10.01], [1.29, 10.71, 11.32], [3.18, 9.81, 5.96], [6.76, 8.05, 1.18], [3.19, 5.54, 4.34], [3.32, 9.82, 1.89], [10.09, 10.22, 2.84], [6.51, 4.42, 3.5], [8.75, 5.49, 5.68], [10.63, 0.86, 5.19], [6.8, 9.51, 6.13], [1.73, 7.13, 11.14], [9.9, 8.99, 4.79], [6.0, 12.33, 11.2], [8.59, 0.18, 6.12], [10.9, 5.52, 10.97], [5.93, 5.97, 8.26], [5.08, 2.68, 10.62], [11.43, 8.16, 8.43], [11.97, 4.08, 4.64], [10.82, 1.06, 10.42], [7.78, 0.96, 2.06], [2.0, 2.62, 3.23], [4.83, 3.9, 5.02], [11.67, 9.53, 11.79], [5.22, 9.74, 0.47], [6.01, 4.1, 1.27], [11.54, 11.79, 3.65], [11.85, 2.05, 8.59], [6.45, 10.48, 4.03], [11.51, 2.12, 0.05], [5.09, 10.68, 7.12], [5.91, 2.24, 8.32], [9.25, 4.78, 9.49], [2.12, 6.03, 6.45], [9.05, 8.29, 8.26], [5.66, 6.42, 10.59], [9.62, 2.46, 1.59], [2.75, 12.04, 1.87], [10.74, 11.12, 10.31], [7.74, 11.3, 0.86], [1.46, 2.82, 5.55], [4.62, 8.52, 10.79], [10.2, 2.78, 3.87], [8.78, 7.12, 4.0], [3.34, 7.85, 7.17], [10.11, 3.37, 7.9], [9.33, 6.01, 0.22], [2.25, 5.13, 0.03], [6.7, 6.7, 3.08], [4.95, 1.48, 4.89], [0.73, 0.74, 2.42], [7.64, 7.32, 11.52], [8.6, 11.06, 11.07], [1.87, 4.96, 2.42], [8.19, 6.14, 7.86], [10.32, 6.78, 2.17], [5.58, 10.11, 9.36]]}}, "density": {"method": "It's an input.", "g_per_cm3": 2.4}, "pressure": {"method": "The static pressure at that density, in r²SCAN+rVV10 by our DFT code.", "known_error": "It was within 1.5 GPa of VASP's in 19 films. It depends on the quench, and isn't a prediction of a deposited film's stress.", "gpa": 1.5}, "thermal_conductivity": {"method": "Calculated by the harmonic theory of Allen and Feldman, in r²SCAN+rVV10 without spin, by our plane-wave PAW DFT code. That relaxed the cell's atoms again at its volume, to 0.003 eV/Å, and found its force constants by perturbation theory, at 500 eV and the k-point (¼, ¼, ¼). They were interpolated to 4×4×4 wavevectors. The long-ranged forces of the Born charges are left out in this cell, where the filled and empty levels at that k-point, which may be a defect's, lie within 0.5 eV, and the levels there are smeared by 0.05 eV. A mode's diffusivity sums its couplings to the others by the heat flux, and we gave that sum's delta function a Gaussian's standard deviation of 1.1 meV, which is four spacings of the lower half of the modes. The modes have Bose–Einstein statistics, and the structure is frozen at every temperature. Anharmonicity, the long free paths of sound waves, any electrons' heat and a film's interfaces are left out.", "known_error": "It failed its check, and can read far too low. For 17 films of silicon nitride, silicon and carbon at room temperature, it gave a median 0.7 of the measured value, and 0.4 to 1.0 for eight in ten. It told them apart no better than one constant does. Hydrogenated silicon came out at a third of the measured value, and a bulk diamond-like carbon at under a tenth. Three carbon films read 0.8 to 1.5 at room temperature, and 0.4 to 0.9 at 100 K.", "cautions": ["Some of these results are doubtful; see the notes after them."], "at_300_k_w_per_m_k": 0.773, "along_x_y_and_z_at_300_k_w_per_m_k": [0.753, 0.733, 0.833], "by_temperature_w_per_m_k": {"100 K": 0.455, "150 K": 0.605, "200 K": 0.691, "250 K": 0.741, "300 K": 0.773, "400 K": 0.808, "500 K": 0.825, "600 K": 0.835}, "notes_on_the_results": {"cautions": ["In this cell, halving or doubling the Gaussian changes the value at 300 K by 11%.", "In this cell, halving or doubling the Gaussian changes the value at 100 K by 16%."]}}, "run_times": ["r²SCAN+rVV10 relaxation, perturbation theory and Allen–Feldman sums in our DFT code (100 atoms): 1,357 s on 16 vCPUs (AMD EPYC)."]}